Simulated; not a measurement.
{"formula": "NaMgCoH6", "space_group": "F-43m", "property": "Bader charges", "method": {"name": "r²SCAN, with Bader's analysis of the density", "program": "our DFT code", "known_error": "In our tests on over 100 crystals, our DFT code's and VASP's mean charges of an element differed by 0.01 e in the median, and by about 0.3 e at most, in perchlorates, where our DFT code's match a calculation with all the electrons."}, "notes": ["A Bader charge is not an oxidation state: in a salt it's usually smaller, and in an alloy it also counts how the atoms share the space.", "Our own script averages the atoms' charges, and gives any maximum of the density on a bond between two like atoms of a non-metal or metalloid to those atoms.", "The remaining notes are on the crystal's structure and ground state.", "The gap in r²SCAN is typically 20 to 30% too narrow, by our tests."], "values": {"mean_charges_e": {"Na": 0.84, "Mg": 1.72, "Co": 0.2, "H": -0.46}, "mean_basin_volumes_Å3": {"Na": 7.5, "Mg": 6.0, "Co": 11.3, "H": 7.6}}, "structure": {"cell": {"a": 6.561}, "sites": [["Na", "4a", 0, 0, 0], ["Mg", "4b", 0.5, 0.5, 0.5], ["Co", "4c", 0.25, 0.25, 0.25], ["H", "24g", 0.0189, 0.25, 0.25]], "relaxed_in": "r²SCAN", "starting_structure": "a calculated one, made by putting other elements into a structure from the Materials Project or the Crystallography Open Database and relaxing it with the learned potential PET-OMat"}, "ground_state": {"method": "r²SCAN", "program": "our DFT code", "energy_above_hull_meV_per_atom": 0, "magnetic_order": "none"}, "run_times": {"this_property": ["Our DFT code, r²SCAN single point with Bader charges (9 atoms, 8×8×8 k-mesh): 12 s on 4 vCPUs (Intel Xeon)."]}}